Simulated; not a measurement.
{"series": "on several surfaces: GaCl₃ monomer binds at X–H and loses Cl as HCl", "what_changes": "the surface", "about": "These values are gathered from the members' own records, and the series may have further members that aren't given here. A pair of members is compared in the methods that have both. The methods disagree on it if two put it in opposite orders, each by more than any stated margin, and it's otherwise too close to tell if one is within that margin. Signs are counted likewise. A percentage is null where the mean size is within the margin. Agreement between methods doesn't show that they're right.", "quantities": [{"quantity": "the barrier from the lowest earlier minimum on the surface to the saddle, in eV", "methods_and_checks": [{"for": ["GaN(10-10), with one NH₂ on each top Ga and one H on each top N", "amorphous InGaZnO₄ with 6.9 OH per nm²", "hydroxylated monoclinic HfO₂(-111), with 2.3 terminal OH and 2.3 bridging OH per nm²", "hydroxylated α-Al₂O₃(0001), with 15.3 bridging OH per nm²", "hydroxylated β-Ga₂O₃(010), with 5.8 terminal OH and 5.8 bridging OH per nm²"], "about": "Plane-wave PAW DFT on slabs in VASP 6.6.1, with no zero-point terms. A learned potential proposed the structures, r²SCAN+rVV10 converged them, and any other method is a single point on those. This sort of step missed our check against measurements. Against 4 measured apparent activation energies, of silanes with silica's OH and of water with Al–CH₃, with zero-point terms added, r²SCAN+rVV10 was off by 0.27 eV on average (31% of their mean size), and too low in 2. On the same structures the error was 0.26 eV (30%) in HSE06-D3(BJ), 0.28 eV (33%) in rev-vdW-DF2, 0.48 eV (56%) in RPBE. Of 5 differences over 0.3 eV between those cases, r²SCAN+rVV10 had the right sign in 3, and was off by 0.45 eV (55%) on average. One reference was measured in supercritical CO₂, and one is our slope through two measured rates. No barrier of a metal precursor, or on a nitride, was checked. As a rough test of energies, one molecule's ligand exchanges in r²SCAN+rVV10 released this share of a whole cycle's measured heat, which includes the film's condensation: 72% for Al₂O₃. These checks, and any counts of repeated searches, are from calculations in our DFT code, another code. On our DFT code's structures for 81 cases, VASP's barriers and energies differed from that code's by a mean 0.016 eV in r²SCAN+rVV10 (1.4% of their mean size), by 0.009 eV or less in HSE06-D3(BJ) and RPBE (under 1%), and by 0.031 eV in rev-vdW-DF2 (3%). In the 38 quickest of 64 cases that were repeated whole, r²SCAN+rVV10's values differed by a median 0.013 eV (1%). But three of those searches ended with another path or site, and had values up to fourfold, or 1.5 eV, apart. RPBE has no dispersion term, so can put a state that dispersion binds, as it does a large adsorbed molecule, far too high. The methods' agreement is therefore also counted without it."}, {"for": ["α-cristobalite SiO₂(101) with 4.9 single silanols per nm²", "β-Si₃N₄(0001) with 6.0 NH₂ and 6.0 NH per nm²"], "about": "Plane-wave PAW DFT on slabs in VASP 6.6.1, with no zero-point terms. A learned potential proposed the structures, r²SCAN+rVV10 converged them, and any other method is a single point on those. This sort of step missed our check against measurements. Against 4 measured apparent activation energies, of silanes with silica's OH and of water with Al–CH₃, with zero-point terms added, r²SCAN+rVV10 was off by 0.27 eV on average (31% of their mean size), and too low in 2. On the same structures the error was 0.26 eV (30%) in HSE06-D3(BJ), 0.28 eV (33%) in rev-vdW-DF2, 0.48 eV (56%) in RPBE. Of 5 differences over 0.3 eV between those cases, r²SCAN+rVV10 had the right sign in 3, and was off by 0.45 eV (55%) on average. One reference was measured in supercritical CO₂, and one is our slope through two measured rates. No barrier of a metal precursor, or on a nitride, was checked. As a rough test of energies, one molecule's ligand exchanges in r²SCAN+rVV10 released this share of a whole cycle's measured heat, which includes the film's condensation: 72% for Al₂O₃. These checks, and any counts of repeated searches, are from calculations in our DFT code, another code. On our DFT code's structures for 81 cases, VASP's barriers and energies differed from that code's by a mean 0.016 eV in r²SCAN+rVV10 (1.4% of their mean size), by 0.009 eV or less in HSE06-D3(BJ) and RPBE (under 1%), and by 0.031 eV in rev-vdW-DF2 (3%). In the 38 quickest of 64 cases that were repeated whole, r²SCAN+rVV10's values differed by a median 0.013 eV (1%). But three of those searches ended with another path or site, and had values up to fourfold, or 1.5 eV, apart. RPBE has no dispersion term, so can put a state that dispersion binds, as it does a large adsorbed molecule, far too high. The methods' agreement is therefore also counted without it. A value “on a cluster” is a hybrid's on the slab, corrected to the named method on a cluster that is cut from it, and so isn't independent of that hybrid's."}], "members": [{"member": "GaN(10-10), with one NH₂ on each top Ga and one H on each top N", "r²SCAN+rVV10": 0.75, "HSE06-D3(BJ)": 0.77, "rev-vdW-DF2": 0.65, "RPBE": 0.56}, {"member": "amorphous InGaZnO₄ with 6.9 OH per nm²", "note": "It lies at whichever site of one amorphous patch its own search chose, so a difference from another member can be that of their sites.", "r²SCAN+rVV10": 1.25, "HSE06-D3(BJ)": 1.18, "rev-vdW-DF2": 1.15, "RPBE": 1.21}, {"member": "hydroxylated monoclinic HfO₂(-111), with 2.3 terminal OH and 2.3 bridging OH per nm²", "note": "Its own record lists a doubt.", "r²SCAN+rVV10": 1.33, "HSE06-D3(BJ)": 1.35, "rev-vdW-DF2": 1.26, "RPBE": 1.21}, {"member": "hydroxylated α-Al₂O₃(0001), with 15.3 bridging OH per nm²", "note": "No path was found."}, {"member": "hydroxylated β-Ga₂O₃(010), with 5.8 terminal OH and 5.8 bridging OH per nm²", "note": "No path was found."}, {"member": "α-cristobalite SiO₂(101) with 4.9 single silanols per nm²", "r²SCAN+rVV10": 0.77, "CCSD(T) on a cluster": 0.92, "HSE06-D3(BJ)": 0.86, "rev-vdW-DF2": 0.78, "RPBE": 1.05, "ωB97M-V on a cluster": 0.9}, {"member": "β-Si₃N₄(0001) with 6.0 NH₂ and 6.0 NH per nm²", "note": "Its own record lists a doubt. Its saddle is very loose, or another motion's.", "r²SCAN+rVV10": 1.49, "HSE06-D3(BJ)": 1.53, "rev-vdW-DF2": 1.43, "RPBE": 1.51, "ωB97M-V on a cluster": 1.45}], "agreement": {"margin": 0.03, "all methods but RPBE and CCSD(T) on a cluster and ωB97M-V on a cluster": {"on_each_member's_sign": {"agree": 5, "disagree": 0}, "on_each_pair's_order": {"agree": 9, "disagree": 0, "too_close_to_tell": 1}}, "all methods": {"on_each_member's_sign": {"agree": 5, "disagree": 0}, "on_each_pair's_order": {"agree": 8, "disagree": 0, "too_close_to_tell": 2}}, "HSE06-D3(BJ) against r²SCAN+rVV10": {"on_each_member's_sign": {"agree": 5, "disagree": 0}, "on_each_pair's_order": {"agree": 9, "disagree": 0, "too_close_to_tell": 1}, "mean_difference": 0.02, "mean_absolute_difference_as_percent_of_the_mean_size": 4.3, "mean_absolute_difference_in_changes_between_members_as_percent_of_their_mean_size": 16.7}, "rev-vdW-DF2 against r²SCAN+rVV10": {"on_each_member's_sign": {"agree": 5, "disagree": 0}, "on_each_pair's_order": {"agree": 9, "disagree": 0, "too_close_to_tell": 1}, "mean_difference": -0.064, "mean_absolute_difference_as_percent_of_the_mean_size": 6.1, "mean_absolute_difference_in_changes_between_members_as_percent_of_their_mean_size": 12.7}, "RPBE against r²SCAN+rVV10": {"on_each_member's_sign": {"agree": 5, "disagree": 0}, "on_each_pair's_order": {"agree": 8, "disagree": 0, "too_close_to_tell": 2}, "mean_difference": -0.01, "mean_absolute_difference_as_percent_of_the_mean_size": 11.6, "mean_absolute_difference_in_changes_between_members_as_percent_of_their_mean_size": 52.9}, "ωB97M-V on a cluster against r²SCAN+rVV10": {"on_each_member's_sign": {"agree": 2, "disagree": 0}, "on_each_pair's_order": {"agree": 1, "disagree": 0}, "mean_difference": 0.045, "mean_absolute_difference_as_percent_of_the_mean_size": 7.5, "mean_absolute_difference_in_changes_between_members_as_percent_of_their_mean_size": 23.6}}}, {"quantity": "the largest rise on the whole way from the reactants to the products, any desorption included, in eV", "methods_and_checks": [{"for": ["GaN(10-10), with one NH₂ on each top Ga and one H on each top N", "amorphous InGaZnO₄ with 6.9 OH per nm²", "hydroxylated monoclinic HfO₂(-111), with 2.3 terminal OH and 2.3 bridging OH per nm²", "hydroxylated α-Al₂O₃(0001), with 15.3 bridging OH per nm²", "hydroxylated β-Ga₂O₃(010), with 5.8 terminal OH and 5.8 bridging OH per nm²"], "about": "Plane-wave PAW DFT on slabs in VASP 6.6.1, with no zero-point terms. A learned potential proposed the structures, r²SCAN+rVV10 converged them, and any other method is a single point on those. This sort of step missed our check against measurements. Against 4 measured apparent activation energies, of silanes with silica's OH and of water with Al–CH₃, with zero-point terms added, r²SCAN+rVV10 was off by 0.27 eV on average (31% of their mean size), and too low in 2. On the same structures the error was 0.26 eV (30%) in HSE06-D3(BJ), 0.28 eV (33%) in rev-vdW-DF2, 0.48 eV (56%) in RPBE. Of 5 differences over 0.3 eV between those cases, r²SCAN+rVV10 had the right sign in 3, and was off by 0.45 eV (55%) on average. One reference was measured in supercritical CO₂, and one is our slope through two measured rates. No barrier of a metal precursor, or on a nitride, was checked. As a rough test of energies, one molecule's ligand exchanges in r²SCAN+rVV10 released this share of a whole cycle's measured heat, which includes the film's condensation: 72% for Al₂O₃. These checks, and any counts of repeated searches, are from calculations in our DFT code, another code. On our DFT code's structures for 81 cases, VASP's barriers and energies differed from that code's by a mean 0.016 eV in r²SCAN+rVV10 (1.4% of their mean size), by 0.009 eV or less in HSE06-D3(BJ) and RPBE (under 1%), and by 0.031 eV in rev-vdW-DF2 (3%). In the 38 quickest of 64 cases that were repeated whole, r²SCAN+rVV10's values differed by a median 0.013 eV (1%). But three of those searches ended with another path or site, and had values up to fourfold, or 1.5 eV, apart. RPBE has no dispersion term, so can put a state that dispersion binds, as it does a large adsorbed molecule, far too high. The methods' agreement is therefore also counted without it."}, {"for": ["α-cristobalite SiO₂(101) with 4.9 single silanols per nm²", "β-Si₃N₄(0001) with 6.0 NH₂ and 6.0 NH per nm²"], "about": "Plane-wave PAW DFT on slabs in VASP 6.6.1, with no zero-point terms. A learned potential proposed the structures, r²SCAN+rVV10 converged them, and any other method is a single point on those. This sort of step missed our check against measurements. Against 4 measured apparent activation energies, of silanes with silica's OH and of water with Al–CH₃, with zero-point terms added, r²SCAN+rVV10 was off by 0.27 eV on average (31% of their mean size), and too low in 2. On the same structures the error was 0.26 eV (30%) in HSE06-D3(BJ), 0.28 eV (33%) in rev-vdW-DF2, 0.48 eV (56%) in RPBE. Of 5 differences over 0.3 eV between those cases, r²SCAN+rVV10 had the right sign in 3, and was off by 0.45 eV (55%) on average. One reference was measured in supercritical CO₂, and one is our slope through two measured rates. No barrier of a metal precursor, or on a nitride, was checked. As a rough test of energies, one molecule's ligand exchanges in r²SCAN+rVV10 released this share of a whole cycle's measured heat, which includes the film's condensation: 72% for Al₂O₃. These checks, and any counts of repeated searches, are from calculations in our DFT code, another code. On our DFT code's structures for 81 cases, VASP's barriers and energies differed from that code's by a mean 0.016 eV in r²SCAN+rVV10 (1.4% of their mean size), by 0.009 eV or less in HSE06-D3(BJ) and RPBE (under 1%), and by 0.031 eV in rev-vdW-DF2 (3%). In the 38 quickest of 64 cases that were repeated whole, r²SCAN+rVV10's values differed by a median 0.013 eV (1%). But three of those searches ended with another path or site, and had values up to fourfold, or 1.5 eV, apart. RPBE has no dispersion term, so can put a state that dispersion binds, as it does a large adsorbed molecule, far too high. The methods' agreement is therefore also counted without it. A value “on a cluster” is a hybrid's on the slab, corrected to the named method on a cluster that is cut from it, and so isn't independent of that hybrid's."}], "members": [{"member": "GaN(10-10), with one NH₂ on each top Ga and one H on each top N", "r²SCAN+rVV10": 1.64, "HSE06-D3(BJ)": 1.68, "rev-vdW-DF2": 1.53, "RPBE": 0.91}, {"member": "amorphous InGaZnO₄ with 6.9 OH per nm²", "note": "It lies at whichever site of one amorphous patch its own search chose, so a difference from another member can be that of their sites.", "r²SCAN+rVV10": 1.44, "HSE06-D3(BJ)": 1.32, "rev-vdW-DF2": 1.3, "RPBE": 1.21}, {"member": "hydroxylated monoclinic HfO₂(-111), with 2.3 terminal OH and 2.3 bridging OH per nm²", "note": "Its own record lists a doubt.", "r²SCAN+rVV10": 1.44, "HSE06-D3(BJ)": 1.41, "rev-vdW-DF2": 1.28, "RPBE": 1.21}, {"member": "hydroxylated α-Al₂O₃(0001), with 15.3 bridging OH per nm²", "note": "No path was found."}, {"member": "hydroxylated β-Ga₂O₃(010), with 5.8 terminal OH and 5.8 bridging OH per nm²", "note": "No path was found."}, {"member": "α-cristobalite SiO₂(101) with 4.9 single silanols per nm²", "r²SCAN+rVV10": 0.77, "CCSD(T) on a cluster": 0.92, "HSE06-D3(BJ)": 0.86, "rev-vdW-DF2": 0.78, "RPBE": 1.05, "ωB97M-V on a cluster": 0.9}, {"member": "β-Si₃N₄(0001) with 6.0 NH₂ and 6.0 NH per nm²", "note": "Its own record lists a doubt.", "r²SCAN+rVV10": 1.79, "HSE06-D3(BJ)": 1.83, "rev-vdW-DF2": 1.69, "RPBE": 1.51, "ωB97M-V on a cluster": 1.72}], "agreement": {"margin": 0.03, "all methods but RPBE and CCSD(T) on a cluster and ωB97M-V on a cluster": {"on_each_member's_sign": {"agree": 5, "disagree": 0}, "on_each_pair's_order": {"agree": 9, "disagree": 0, "too_close_to_tell": 1}}, "all methods": {"on_each_member's_sign": {"agree": 5, "disagree": 0}, "on_each_pair's_order": {"agree": 6, "disagree": 3, "too_close_to_tell": 1}}, "HSE06-D3(BJ) against r²SCAN+rVV10": {"on_each_member's_sign": {"agree": 5, "disagree": 0}, "on_each_pair's_order": {"agree": 9, "disagree": 0, "too_close_to_tell": 1}, "mean_difference": 0.004, "mean_absolute_difference_as_percent_of_the_mean_size": 4.5, "mean_absolute_difference_in_changes_between_members_as_percent_of_their_mean_size": 21.9}, "rev-vdW-DF2 against r²SCAN+rVV10": {"on_each_member's_sign": {"agree": 5, "disagree": 0}, "on_each_pair's_order": {"agree": 9, "disagree": 0, "too_close_to_tell": 1}, "mean_difference": -0.1, "mean_absolute_difference_as_percent_of_the_mean_size": 7.3, "mean_absolute_difference_in_changes_between_members_as_percent_of_their_mean_size": 17.0}, "RPBE against r²SCAN+rVV10": {"on_each_member's_sign": {"agree": 5, "disagree": 0}, "on_each_pair's_order": {"agree": 6, "disagree": 3, "too_close_to_tell": 1}, "mean_difference": -0.238, "mean_absolute_difference_as_percent_of_the_mean_size": 24.7, "mean_absolute_difference_in_changes_between_members_as_percent_of_their_mean_size": 92.4}, "ωB97M-V on a cluster against r²SCAN+rVV10": {"on_each_member's_sign": {"agree": 2, "disagree": 0}, "on_each_pair's_order": {"agree": 1, "disagree": 0}, "mean_difference": 0.03, "mean_absolute_difference_as_percent_of_the_mean_size": 7.8, "mean_absolute_difference_in_changes_between_members_as_percent_of_their_mean_size": 19.6}}}, {"quantity": "the saddle's energy from the gas, in eV", "methods_and_checks": [{"for": ["GaN(10-10), with one NH₂ on each top Ga and one H on each top N", "amorphous InGaZnO₄ with 6.9 OH per nm²", "hydroxylated monoclinic HfO₂(-111), with 2.3 terminal OH and 2.3 bridging OH per nm²", "hydroxylated α-Al₂O₃(0001), with 15.3 bridging OH per nm²", "hydroxylated β-Ga₂O₃(010), with 5.8 terminal OH and 5.8 bridging OH per nm²"], "about": "Plane-wave PAW DFT on slabs in VASP 6.6.1, with no zero-point terms. A learned potential proposed the structures, r²SCAN+rVV10 converged them, and any other method is a single point on those. This sort of step missed our check against measurements. Against 4 measured apparent activation energies, of silanes with silica's OH and of water with Al–CH₃, with zero-point terms added, r²SCAN+rVV10 was off by 0.27 eV on average (31% of their mean size), and too low in 2. On the same structures the error was 0.26 eV (30%) in HSE06-D3(BJ), 0.28 eV (33%) in rev-vdW-DF2, 0.48 eV (56%) in RPBE. Of 5 differences over 0.3 eV between those cases, r²SCAN+rVV10 had the right sign in 3, and was off by 0.45 eV (55%) on average. One reference was measured in supercritical CO₂, and one is our slope through two measured rates. No barrier of a metal precursor, or on a nitride, was checked. As a rough test of energies, one molecule's ligand exchanges in r²SCAN+rVV10 released this share of a whole cycle's measured heat, which includes the film's condensation: 72% for Al₂O₃. These checks, and any counts of repeated searches, are from calculations in our DFT code, another code. On our DFT code's structures for 81 cases, VASP's barriers and energies differed from that code's by a mean 0.016 eV in r²SCAN+rVV10 (1.4% of their mean size), by 0.009 eV or less in HSE06-D3(BJ) and RPBE (under 1%), and by 0.031 eV in rev-vdW-DF2 (3%). In the 38 quickest of 64 cases that were repeated whole, r²SCAN+rVV10's values differed by a median 0.013 eV (1%). But three of those searches ended with another path or site, and had values up to fourfold, or 1.5 eV, apart. RPBE has no dispersion term, so can put a state that dispersion binds, as it does a large adsorbed molecule, far too high. The methods' agreement is therefore also counted without it."}, {"for": ["α-cristobalite SiO₂(101) with 4.9 single silanols per nm²", "β-Si₃N₄(0001) with 6.0 NH₂ and 6.0 NH per nm²"], "about": "Plane-wave PAW DFT on slabs in VASP 6.6.1, with no zero-point terms. A learned potential proposed the structures, r²SCAN+rVV10 converged them, and any other method is a single point on those. This sort of step missed our check against measurements. Against 4 measured apparent activation energies, of silanes with silica's OH and of water with Al–CH₃, with zero-point terms added, r²SCAN+rVV10 was off by 0.27 eV on average (31% of their mean size), and too low in 2. On the same structures the error was 0.26 eV (30%) in HSE06-D3(BJ), 0.28 eV (33%) in rev-vdW-DF2, 0.48 eV (56%) in RPBE. Of 5 differences over 0.3 eV between those cases, r²SCAN+rVV10 had the right sign in 3, and was off by 0.45 eV (55%) on average. One reference was measured in supercritical CO₂, and one is our slope through two measured rates. No barrier of a metal precursor, or on a nitride, was checked. As a rough test of energies, one molecule's ligand exchanges in r²SCAN+rVV10 released this share of a whole cycle's measured heat, which includes the film's condensation: 72% for Al₂O₃. These checks, and any counts of repeated searches, are from calculations in our DFT code, another code. On our DFT code's structures for 81 cases, VASP's barriers and energies differed from that code's by a mean 0.016 eV in r²SCAN+rVV10 (1.4% of their mean size), by 0.009 eV or less in HSE06-D3(BJ) and RPBE (under 1%), and by 0.031 eV in rev-vdW-DF2 (3%). In the 38 quickest of 64 cases that were repeated whole, r²SCAN+rVV10's values differed by a median 0.013 eV (1%). But three of those searches ended with another path or site, and had values up to fourfold, or 1.5 eV, apart. RPBE has no dispersion term, so can put a state that dispersion binds, as it does a large adsorbed molecule, far too high. The methods' agreement is therefore also counted without it. A value “on a cluster” is a hybrid's on the slab, corrected to the named method on a cluster that is cut from it, and so isn't independent of that hybrid's."}], "members": [{"member": "GaN(10-10), with one NH₂ on each top Ga and one H on each top N", "r²SCAN+rVV10": -1.7, "HSE06-D3(BJ)": -1.78, "rev-vdW-DF2": -1.44, "RPBE": -0.12}, {"member": "amorphous InGaZnO₄ with 6.9 OH per nm²", "note": "It lies at whichever site of one amorphous patch its own search chose, so a difference from another member can be that of their sites.", "r²SCAN+rVV10": -1.07, "HSE06-D3(BJ)": -1.06, "rev-vdW-DF2": -0.86, "RPBE": 0.2}, {"member": "hydroxylated monoclinic HfO₂(-111), with 2.3 terminal OH and 2.3 bridging OH per nm²", "note": "Its own record lists a doubt.", "r²SCAN+rVV10": -1.42, "HSE06-D3(BJ)": -1.47, "rev-vdW-DF2": -1.08, "RPBE": 0.12}, {"member": "hydroxylated α-Al₂O₃(0001), with 15.3 bridging OH per nm²", "note": "No path was found."}, {"member": "hydroxylated β-Ga₂O₃(010), with 5.8 terminal OH and 5.8 bridging OH per nm²", "note": "No path was found."}, {"member": "α-cristobalite SiO₂(101) with 4.9 single silanols per nm²", "r²SCAN+rVV10": -0.54, "CCSD(T) on a cluster": -0.41, "HSE06-D3(BJ)": -0.47, "rev-vdW-DF2": -0.35, "RPBE": 0.61, "ωB97M-V on a cluster": -0.44}, {"member": "β-Si₃N₄(0001) with 6.0 NH₂ and 6.0 NH per nm²", "note": "Its own record lists a doubt. Its saddle is very loose, or another motion's.", "r²SCAN+rVV10": -0.6, "HSE06-D3(BJ)": -0.69, "rev-vdW-DF2": -0.46, "RPBE": 0.48, "ωB97M-V on a cluster": -0.67}], "agreement": {"margin": 0.03, "all methods but RPBE and CCSD(T) on a cluster and ωB97M-V on a cluster": {"on_each_member's_sign": {"agree": 5, "disagree": 0}, "on_each_pair's_order": {"agree": 10, "disagree": 0}}, "all methods": {"on_each_member's_sign": {"agree": 1, "disagree": 4}, "on_each_pair's_order": {"agree": 10, "disagree": 0}}, "HSE06-D3(BJ) against r²SCAN+rVV10": {"on_each_member's_sign": {"agree": 5, "disagree": 0}, "on_each_pair's_order": {"agree": 10, "disagree": 0}, "mean_difference": -0.028, "mean_absolute_difference_as_percent_of_the_mean_size": 5.6, "mean_absolute_difference_in_changes_between_members_as_percent_of_their_mean_size": 13.1}, "rev-vdW-DF2 against r²SCAN+rVV10": {"on_each_member's_sign": {"agree": 5, "disagree": 0}, "on_each_pair's_order": {"agree": 10, "disagree": 0}, "mean_difference": 0.228, "mean_absolute_difference_as_percent_of_the_mean_size": 21.4, "mean_absolute_difference_in_changes_between_members_as_percent_of_their_mean_size": 15.0}, "RPBE against r²SCAN+rVV10": {"on_each_member's_sign": {"agree": 1, "disagree": 4}, "on_each_pair's_order": {"agree": 10, "disagree": 0}, "mean_difference": 1.32, "mean_absolute_difference_as_percent_of_the_mean_size": 124.2, "mean_absolute_difference_in_changes_between_members_as_percent_of_their_mean_size": 44.3}, "ωB97M-V on a cluster against r²SCAN+rVV10": {"on_each_member's_sign": {"agree": 2, "disagree": 0}, "on_each_pair's_order": {"agree": 1, "disagree": 0}, "mean_difference": 0.015, "mean_absolute_difference_as_percent_of_the_mean_size": 14.9, "mean_absolute_difference_in_changes_between_members_as_percent_of_their_mean_size": 283.3}}}, {"quantity": "the adsorption energy, in eV", "methods_and_checks": [{"for": ["GaN(10-10), with one NH₂ on each top Ga and one H on each top N", "amorphous InGaZnO₄ with 6.9 OH per nm²", "hydroxylated monoclinic HfO₂(-111), with 2.3 terminal OH and 2.3 bridging OH per nm²", "hydroxylated α-Al₂O₃(0001), with 15.3 bridging OH per nm²", "hydroxylated β-Ga₂O₃(010), with 5.8 terminal OH and 5.8 bridging OH per nm²"], "about": "Plane-wave PAW DFT on slabs in VASP 6.6.1, with no zero-point terms. A learned potential proposed the structures, r²SCAN+rVV10 converged them, and any other method is a single point on those. This sort of step missed our check against measurements. Against 4 measured apparent activation energies, of silanes with silica's OH and of water with Al–CH₃, with zero-point terms added, r²SCAN+rVV10 was off by 0.27 eV on average (31% of their mean size), and too low in 2. On the same structures the error was 0.26 eV (30%) in HSE06-D3(BJ), 0.28 eV (33%) in rev-vdW-DF2, 0.48 eV (56%) in RPBE. Of 5 differences over 0.3 eV between those cases, r²SCAN+rVV10 had the right sign in 3, and was off by 0.45 eV (55%) on average. One reference was measured in supercritical CO₂, and one is our slope through two measured rates. No barrier of a metal precursor, or on a nitride, was checked. As a rough test of energies, one molecule's ligand exchanges in r²SCAN+rVV10 released this share of a whole cycle's measured heat, which includes the film's condensation: 72% for Al₂O₃. These checks, and any counts of repeated searches, are from calculations in our DFT code, another code. On our DFT code's structures for 81 cases, VASP's barriers and energies differed from that code's by a mean 0.016 eV in r²SCAN+rVV10 (1.4% of their mean size), by 0.009 eV or less in HSE06-D3(BJ) and RPBE (under 1%), and by 0.031 eV in rev-vdW-DF2 (3%). In the 38 quickest of 64 cases that were repeated whole, r²SCAN+rVV10's values differed by a median 0.013 eV (1%). But three of those searches ended with another path or site, and had values up to fourfold, or 1.5 eV, apart. RPBE has no dispersion term, so can put a state that dispersion binds, as it does a large adsorbed molecule, far too high. The methods' agreement is therefore also counted without it."}, {"for": ["α-cristobalite SiO₂(101) with 4.9 single silanols per nm²", "β-Si₃N₄(0001) with 6.0 NH₂ and 6.0 NH per nm²"], "about": "Plane-wave PAW DFT on slabs in VASP 6.6.1, with no zero-point terms. A learned potential proposed the structures, r²SCAN+rVV10 converged them, and any other method is a single point on those. This sort of step missed our check against measurements. Against 4 measured apparent activation energies, of silanes with silica's OH and of water with Al–CH₃, with zero-point terms added, r²SCAN+rVV10 was off by 0.27 eV on average (31% of their mean size), and too low in 2. On the same structures the error was 0.26 eV (30%) in HSE06-D3(BJ), 0.28 eV (33%) in rev-vdW-DF2, 0.48 eV (56%) in RPBE. Of 5 differences over 0.3 eV between those cases, r²SCAN+rVV10 had the right sign in 3, and was off by 0.45 eV (55%) on average. One reference was measured in supercritical CO₂, and one is our slope through two measured rates. No barrier of a metal precursor, or on a nitride, was checked. As a rough test of energies, one molecule's ligand exchanges in r²SCAN+rVV10 released this share of a whole cycle's measured heat, which includes the film's condensation: 72% for Al₂O₃. These checks, and any counts of repeated searches, are from calculations in our DFT code, another code. On our DFT code's structures for 81 cases, VASP's barriers and energies differed from that code's by a mean 0.016 eV in r²SCAN+rVV10 (1.4% of their mean size), by 0.009 eV or less in HSE06-D3(BJ) and RPBE (under 1%), and by 0.031 eV in rev-vdW-DF2 (3%). In the 38 quickest of 64 cases that were repeated whole, r²SCAN+rVV10's values differed by a median 0.013 eV (1%). But three of those searches ended with another path or site, and had values up to fourfold, or 1.5 eV, apart. RPBE has no dispersion term, so can put a state that dispersion binds, as it does a large adsorbed molecule, far too high. The methods' agreement is therefore also counted without it. A value “on a cluster” is a hybrid's on the slab, corrected to the named method on a cluster that is cut from it, and so isn't independent of that hybrid's."}], "members": [{"member": "GaN(10-10), with one NH₂ on each top Ga and one H on each top N", "r²SCAN+rVV10": -2.44, "HSE06-D3(BJ)": -2.54, "rev-vdW-DF2": -2.09, "RPBE": -0.69}, {"member": "amorphous InGaZnO₄ with 6.9 OH per nm²", "note": "In its adsorbed state a bond of the surface's own has already changed. It lies at whichever site of one amorphous patch its own search chose, so a difference from another member can be that of their sites.", "r²SCAN+rVV10": -2.32, "HSE06-D3(BJ)": -2.24, "rev-vdW-DF2": -2.01, "RPBE": -1.0}, {"member": "hydroxylated monoclinic HfO₂(-111), with 2.3 terminal OH and 2.3 bridging OH per nm²", "note": "Its own record lists a doubt.", "r²SCAN+rVV10": -2.75, "HSE06-D3(BJ)": -2.81, "rev-vdW-DF2": -2.34, "RPBE": -1.09}, {"member": "hydroxylated α-Al₂O₃(0001), with 15.3 bridging OH per nm²", "r²SCAN+rVV10": -2.16, "HSE06-D3(BJ)": -2.25, "rev-vdW-DF2": -1.92, "RPBE": -0.77}, {"member": "hydroxylated β-Ga₂O₃(010), with 5.8 terminal OH and 5.8 bridging OH per nm²", "r²SCAN+rVV10": -1.96, "HSE06-D3(BJ)": -1.94, "rev-vdW-DF2": -1.66, "RPBE": -0.57}, {"member": "α-cristobalite SiO₂(101) with 4.9 single silanols per nm²", "r²SCAN+rVV10": -1.31, "CCSD(T) on a cluster": -1.33, "HSE06-D3(BJ)": -1.32, "rev-vdW-DF2": -1.13, "RPBE": -0.44, "ωB97M-V on a cluster": -1.34}, {"member": "β-Si₃N₄(0001) with 6.0 NH₂ and 6.0 NH per nm²", "note": "Its own record lists a doubt.", "r²SCAN+rVV10": -2.09, "HSE06-D3(BJ)": -2.22, "rev-vdW-DF2": -1.89, "RPBE": -1.03, "ωB97M-V on a cluster": -2.12}], "agreement": {"margin": 0.03, "all methods but RPBE and CCSD(T) on a cluster and ωB97M-V on a cluster": {"on_each_member's_sign": {"agree": 7, "disagree": 0}, "on_each_pair's_order": {"agree": 18, "disagree": 0, "too_close_to_tell": 3}}, "all methods": {"on_each_member's_sign": {"agree": 7, "disagree": 0}, "on_each_pair's_order": {"agree": 15, "disagree": 4, "too_close_to_tell": 2}}, "HSE06-D3(BJ) against r²SCAN+rVV10": {"on_each_member's_sign": {"agree": 7, "disagree": 0}, "on_each_pair's_order": {"agree": 18, "disagree": 0, "too_close_to_tell": 3}, "mean_difference": -0.0414, "mean_absolute_difference_as_percent_of_the_mean_size": 3.3, "mean_absolute_difference_in_changes_between_members_as_percent_of_their_mean_size": 17.2}, "rev-vdW-DF2 against r²SCAN+rVV10": {"on_each_member's_sign": {"agree": 7, "disagree": 0}, "on_each_pair's_order": {"agree": 20, "disagree": 0, "too_close_to_tell": 1}, "mean_difference": 0.284, "mean_absolute_difference_as_percent_of_the_mean_size": 13.2, "mean_absolute_difference_in_changes_between_members_as_percent_of_their_mean_size": 19.2}, "RPBE against r²SCAN+rVV10": {"on_each_member's_sign": {"agree": 7, "disagree": 0}, "on_each_pair's_order": {"agree": 16, "disagree": 4, "too_close_to_tell": 1}, "mean_difference": 1.35, "mean_absolute_difference_as_percent_of_the_mean_size": 62.8, "mean_absolute_difference_in_changes_between_members_as_percent_of_their_mean_size": 71.0}, "ωB97M-V on a cluster against r²SCAN+rVV10": {"on_each_member's_sign": {"agree": 2, "disagree": 0}, "on_each_pair's_order": {"agree": 1, "disagree": 0}, "mean_difference": -0.03, "mean_absolute_difference_as_percent_of_the_mean_size": 1.8, "mean_absolute_difference_in_changes_between_members_as_percent_of_their_mean_size": 0.0}}}, {"quantity": "the reaction energy, in eV", "methods_and_checks": [{"for": ["GaN(10-10), with one NH₂ on each top Ga and one H on each top N", "amorphous InGaZnO₄ with 6.9 OH per nm²", "hydroxylated monoclinic HfO₂(-111), with 2.3 terminal OH and 2.3 bridging OH per nm²", "hydroxylated α-Al₂O₃(0001), with 15.3 bridging OH per nm²", "hydroxylated β-Ga₂O₃(010), with 5.8 terminal OH and 5.8 bridging OH per nm²"], "about": "Plane-wave PAW DFT on slabs in VASP 6.6.1, with no zero-point terms. A learned potential proposed the structures, r²SCAN+rVV10 converged them, and any other method is a single point on those. This sort of step missed our check against measurements. Against 4 measured apparent activation energies, of silanes with silica's OH and of water with Al–CH₃, with zero-point terms added, r²SCAN+rVV10 was off by 0.27 eV on average (31% of their mean size), and too low in 2. On the same structures the error was 0.26 eV (30%) in HSE06-D3(BJ), 0.28 eV (33%) in rev-vdW-DF2, 0.48 eV (56%) in RPBE. Of 5 differences over 0.3 eV between those cases, r²SCAN+rVV10 had the right sign in 3, and was off by 0.45 eV (55%) on average. One reference was measured in supercritical CO₂, and one is our slope through two measured rates. No barrier of a metal precursor, or on a nitride, was checked. As a rough test of energies, one molecule's ligand exchanges in r²SCAN+rVV10 released this share of a whole cycle's measured heat, which includes the film's condensation: 72% for Al₂O₃. These checks, and any counts of repeated searches, are from calculations in our DFT code, another code. On our DFT code's structures for 81 cases, VASP's barriers and energies differed from that code's by a mean 0.016 eV in r²SCAN+rVV10 (1.4% of their mean size), by 0.009 eV or less in HSE06-D3(BJ) and RPBE (under 1%), and by 0.031 eV in rev-vdW-DF2 (3%). In the 38 quickest of 64 cases that were repeated whole, r²SCAN+rVV10's values differed by a median 0.013 eV (1%). But three of those searches ended with another path or site, and had values up to fourfold, or 1.5 eV, apart. RPBE has no dispersion term, so can put a state that dispersion binds, as it does a large adsorbed molecule, far too high. The methods' agreement is therefore also counted without it."}, {"for": ["α-cristobalite SiO₂(101) with 4.9 single silanols per nm²", "β-Si₃N₄(0001) with 6.0 NH₂ and 6.0 NH per nm²"], "about": "Plane-wave PAW DFT on slabs in VASP 6.6.1, with no zero-point terms. A learned potential proposed the structures, r²SCAN+rVV10 converged them, and any other method is a single point on those. This sort of step missed our check against measurements. Against 4 measured apparent activation energies, of silanes with silica's OH and of water with Al–CH₃, with zero-point terms added, r²SCAN+rVV10 was off by 0.27 eV on average (31% of their mean size), and too low in 2. On the same structures the error was 0.26 eV (30%) in HSE06-D3(BJ), 0.28 eV (33%) in rev-vdW-DF2, 0.48 eV (56%) in RPBE. Of 5 differences over 0.3 eV between those cases, r²SCAN+rVV10 had the right sign in 3, and was off by 0.45 eV (55%) on average. One reference was measured in supercritical CO₂, and one is our slope through two measured rates. No barrier of a metal precursor, or on a nitride, was checked. As a rough test of energies, one molecule's ligand exchanges in r²SCAN+rVV10 released this share of a whole cycle's measured heat, which includes the film's condensation: 72% for Al₂O₃. These checks, and any counts of repeated searches, are from calculations in our DFT code, another code. On our DFT code's structures for 81 cases, VASP's barriers and energies differed from that code's by a mean 0.016 eV in r²SCAN+rVV10 (1.4% of their mean size), by 0.009 eV or less in HSE06-D3(BJ) and RPBE (under 1%), and by 0.031 eV in rev-vdW-DF2 (3%). In the 38 quickest of 64 cases that were repeated whole, r²SCAN+rVV10's values differed by a median 0.013 eV (1%). But three of those searches ended with another path or site, and had values up to fourfold, or 1.5 eV, apart. RPBE has no dispersion term, so can put a state that dispersion binds, as it does a large adsorbed molecule, far too high. The methods' agreement is therefore also counted without it. A value “on a cluster” is a hybrid's on the slab, corrected to the named method on a cluster that is cut from it, and so isn't independent of that hybrid's."}], "members": [{"member": "GaN(10-10), with one NH₂ on each top Ga and one H on each top N", "note": "In RPBE another of its products lies lower.", "r²SCAN+rVV10": -1.37, "HSE06-D3(BJ)": -1.51, "rev-vdW-DF2": -1.15, "RPBE": -0.1}, {"member": "amorphous InGaZnO₄ with 6.9 OH per nm²", "note": "It lies at whichever site of one amorphous patch its own search chose, so a difference from another member can be that of their sites.", "r²SCAN+rVV10": -0.97, "HSE06-D3(BJ)": -1.01, "rev-vdW-DF2": -0.83, "RPBE": -0.31}, {"member": "hydroxylated monoclinic HfO₂(-111), with 2.3 terminal OH and 2.3 bridging OH per nm²", "note": "Its own record lists a doubt.", "r²SCAN+rVV10": -1.32, "HSE06-D3(BJ)": -1.41, "rev-vdW-DF2": -1.07, "RPBE": -0.39}, {"member": "hydroxylated α-Al₂O₃(0001), with 15.3 bridging OH per nm²", "r²SCAN+rVV10": -0.92, "HSE06-D3(BJ)": -1.0, "rev-vdW-DF2": -0.74, "RPBE": 0.15}, {"member": "hydroxylated β-Ga₂O₃(010), with 5.8 terminal OH and 5.8 bridging OH per nm²", "r²SCAN+rVV10": -1.45, "HSE06-D3(BJ)": -1.41, "rev-vdW-DF2": -1.14, "RPBE": -0.32}, {"member": "α-cristobalite SiO₂(101) with 4.9 single silanols per nm²", "r²SCAN+rVV10": -0.54, "CCSD(T) on a cluster": -0.67, "HSE06-D3(BJ)": -0.53, "rev-vdW-DF2": -0.38, "RPBE": 0.2, "ωB97M-V on a cluster": -0.61}, {"member": "β-Si₃N₄(0001) with 6.0 NH₂ and 6.0 NH per nm²", "note": "Its own record lists a doubt. In RPBE another of its products lies lower.", "r²SCAN+rVV10": -0.55, "HSE06-D3(BJ)": -0.65, "rev-vdW-DF2": -0.38, "RPBE": 0.59}], "agreement": {"margin": 0.03, "all methods but RPBE and CCSD(T) on a cluster and ωB97M-V on a cluster": {"on_each_member's_sign": {"agree": 7, "disagree": 0}, "on_each_pair's_order": {"agree": 17, "disagree": 1, "too_close_to_tell": 3}}, "all methods": {"on_each_member's_sign": {"agree": 4, "disagree": 3}, "on_each_pair's_order": {"agree": 14, "disagree": 5, "too_close_to_tell": 2}}, "HSE06-D3(BJ) against r²SCAN+rVV10": {"on_each_member's_sign": {"agree": 7, "disagree": 0}, "on_each_pair's_order": {"agree": 17, "disagree": 1, "too_close_to_tell": 3}, "mean_difference": -0.0571, "mean_absolute_difference_as_percent_of_the_mean_size": 7.0, "mean_absolute_difference_in_changes_between_members_as_percent_of_their_mean_size": 17.0}, "rev-vdW-DF2 against r²SCAN+rVV10": {"on_each_member's_sign": {"agree": 7, "disagree": 0}, "on_each_pair's_order": {"agree": 19, "disagree": 0, "too_close_to_tell": 2}, "mean_difference": 0.204, "mean_absolute_difference_as_percent_of_the_mean_size": 20.1, "mean_absolute_difference_in_changes_between_members_as_percent_of_their_mean_size": 15.5}, "RPBE against r²SCAN+rVV10": {"on_each_member's_sign": {"agree": 4, "disagree": 3}, "on_each_pair's_order": {"agree": 16, "disagree": 3, "too_close_to_tell": 2}, "mean_difference": 0.991, "mean_absolute_difference_as_percent_of_the_mean_size": 97.5, "mean_absolute_difference_in_changes_between_members_as_percent_of_their_mean_size": 59.3}}}]}